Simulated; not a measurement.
{"formula": "La4Sb2PTe", "space_group": "P2/m", "property": "relaxed structure and formation energy", "method": {"name": "r²SCAN+rVV10", "program": "dft"}, "notes": ["A learned potential took the relaxation's first steps, and DFT finished it. No distortion of lower symmetry was looked for, except any that an order of spins or orbitals brings, so the crystal may be unstable against one.", "The values with spin–orbit coupling rest on a further run, with no atom moved. All the others leave it out.", "The hull is built from a list of measured and predicted phases of these elements, in the same method. Most of those were relaxed by a learned potential and then loosely by DFT, which in a few left the potential's cell as it was.", "The states at the Fermi level are averaged over about 0.1 eV.", "A label such as La1 counts that element's sites, in the structure's order.", "The formation energy is relative to double hcp La, rhombohedral Sb, black P (measured enthalpies usually start from red P or else from white P, which lies higher) and trigonal Te.", "Our list of phases has no other structure of this formula, so none was compared."], "values": {"formation_energy_eV_per_atom": -1.682, "energy_above_hull_meV_per_atom": 44, "cohesive_energy_eV_per_atom": 5.25, "band_gap_eV": 0.0, "states_at_fermi_level_per_eV_per_atom": 0.28, "unenhanced_sommerfeld_coefficient_mJ_per_K2_per_mol_of_atoms": 0.67, "density_g_per_cm3": 6.09, "volume_Å3_per_atom": 32.62, "magnetic_order": "none", "formation_energy_with_spin_orbit_eV_per_atom": -1.684, "band_gap_with_spin_orbit_eV": 0.0, "states_at_fermi_level_with_spin_orbit_per_eV_per_atom": 0.29, "dimensions_of_bonding": 3, "is_polar": false, "nearest_neighbours_Å": {"La–P": 3.09, "La–Sb": 3.17, "La–Te": 3.22}, "neighbours": {"La1": "2 P at 3.11 Å, 3 Sb (1 at 3.17 and 2 at 3.29 Å) and 1 Te at 3.22 Å", "La2": "1 P at 3.09 Å, 3 Sb (2 at 3.17 and 1 at 3.30 Å) and 2 Te at 3.23 Å", "Sb1": "6 La at 3.17 Å [octahedron, angles 87 to 93°]", "Sb2": "6 La (4 at 3.29 and 2 at 3.30 Å) [octahedron, angles 87 to 93°]", "P": "6 La (2 at 3.09 and 4 at 3.11 Å) [PLa₆ octahedron, angles 87 to 93°]", "Te": "6 La (2 at 3.22 and 4 at 3.23 Å) [TeLa₆ octahedron, angles 86 to 94°]"}, "lowest_mixture_of_other_formulas": [{"formula": "La6Sb5Te", "space_group": "C2/m", "share_of_atoms": 0.6, "formation_energy_eV_per_atom": -1.609, "structure_is_from": "Alexandria"}, {"formula": "La3P2Te", "space_group": "P-3m1", "share_of_atoms": 0.3, "formation_energy_eV_per_atom": -1.9, "structure_is_from": "OQMD"}, {"formula": "La2PTe", "space_group": "R-3m", "share_of_atoms": 0.1, "formation_energy_eV_per_atom": -1.913, "structure_is_from": "Alexandria"}], "energy_above_that_mixture_meV_per_atom": 44}, "structure": {"cell": {"a": 7.804, "b": 4.511, "c": 7.857, "beta": 109.35}, "sites": [["La", "2m", 0.2621, 0, 0.7664], ["La", "2n", 0.2535, 0.5, 0.2372], ["Sb", "1a", 0, 0, 0], ["Sb", "1f", 0, 0.5, 0.5], ["P", "1e", 0.5, 0.5, 0], ["Te", "1g", 0.5, 0, 0.5]], "relaxed_in": "r²SCAN+rVV10", "before_relaxation": {"source": "a calculated one from the Alexandria database", "space_group": "P2/m", "cell": {"a": 7.822, "b": 4.52, "c": 7.874, "beta": 109.32}, "sites": [["La", "2m", 0.2632, 0, 0.7671], ["La", "2n", 0.2544, 0.5, 0.2369], ["Sb", "1a", 0, 0, 0], ["Sb", "1f", 0, 0.5, 0.5], ["P", "1e", 0.5, 0.5, 0], ["Te", "1g", 0.5, 0, 0.5]]}}, "notes_on_the_results": {"notes": ["Through its 2 P and 1 Te, La1 shares edges with 3 La, and corners with 9 La (La–P/Te–La 89 to 180°). Through its 1 P and 2 Te, La2 shares edges with 3 La, and corners with 9 La (La–P/Te–La 89 to 180°). That count leaves out Sb.", "No lower state came from starting with parallel spins."], "on_the_method": {"known_error": "On compounds with a large volume per atom in our tests, it missed measured formation enthalpies by 0.06 eV per atom and volumes by 1.7% on average. Its competing phases and elements may have used any of our builds. Put on one zero, their energies agreed within 0.13 meV per atom in nine of ten, but about one magnetic run in fifty ended in another state."}}, "run_times": {"relaxation_and_ground_state": ["The learned potential PET-MAD, first guess at the structure, which DFT may not use (8 atoms): 17 s on 4 vCPUs (AMD EPYC).", "r²SCAN+rVV10 single point, 2 runs (8 atoms): 12 s (120 k-points, light settings) and 21 s (32 k-points, spin-polarised) on 4 vCPUs (AMD EPYC).", "r²SCAN+rVV10 single point, 3 runs (8 atoms): from 8 s (120 k-points, spin-polarised, light settings) to 14 s (336 k-points) on 16 vCPUs (AMD EPYC), summing to 31 s.", "r²SCAN+rVV10 relaxation (8 atoms, 128 k-points, 5 steps): 12 s on 16 vCPUs (AMD EPYC).", "r²SCAN+rVV10 single point with band energies (8 atoms, 168 k-points, bands at 265 k-points): 17 s on 16 vCPUs (AMD EPYC).", "r²SCAN+rVV10 single point with density of states (8 atoms, 80 k-points, 640-point k-mesh for the density of states): 11 s on 16 vCPUs (AMD EPYC).", "r²SCAN+rVV10+SOC single point with density of states (8 atoms, 80 k-points, 640-point k-mesh for the density of states): 51 s on 16 vCPUs (AMD EPYC).", "Together these used 36 vCPU-minutes."]}}